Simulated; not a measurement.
{"formula": "Ca2In2O5", "space_group": "Pnma", "property": "relaxed structure and formation energy", "method": {"name": "r²SCAN", "program": "dft", "known_error": "On oxides and halides in our tests, it missed measured formation enthalpies by 0.07 eV per atom and volumes by 1% on average. Its competing phases and elements may have used any of our builds. Put on one zero, their energies agreed within 0.13 meV per atom in nine of ten, but about one magnetic run in fifty ended in another state."}, "notes": ["A learned potential took the relaxation's first steps, and DFT finished it. No distortion of lower symmetry was looked for, except any that an order of spins or orbitals brings, so the crystal may be unstable against one.", "The hull is built from a list of measured and predicted phases of these elements, in the same method. Most of those were relaxed by a learned potential and then loosely by DFT, which in a few left the potential's cell as it was.", "A label such as In1 counts that element's sites, in the structure's order.", "The formation energy is relative to fcc Ca, tetragonal In and O₂ molecules.", "The relaxed crystal is itself among the listed phases, one from the Materials Project.", "The gap of an oxide of Zn, Cd, In or tetravalent Sn in r²SCAN is often half the real one."], "structure": {"cell": {"a": 5.847, "b": 15.05, "c": 5.807}, "sites": [["Ca", "8d", 0.0603, 0.1105, 0.4831], ["In", "4a", 0, 0, 0], ["In", "4c", 0.0748, 0.25, 0.9545], ["O", "4c", 0.4273, 0.25, 0.8801], ["O", "8d", 0.054, 0.6399, 0.8888], ["O", "8d", 0.1995, 0.5298, 0.3038]], "relaxed_in": "r²SCAN", "before_relaxation": {"source": "a calculated one from the Materials Project", "space_group": "Pnma", "cell": {"a": 5.918, "b": 15.16, "c": 5.896}, "sites": [["Ca", "8d", 0.0582, 0.1115, 0.4806], ["In", "4a", 0, 0, 0], ["In", "4c", 0.0704, 0.25, 0.9524], ["O", "4c", 0.4245, 0.25, 0.8819], ["O", "8d", 0.0595, 0.6402, 0.887], ["O", "8d", 0.1975, 0.5303, 0.3061]]}}, "values": {"formation_energy_eV_per_atom": -2.407, "energy_above_hull_meV_per_atom": 70, "cohesive_energy_eV_per_atom": 4.98, "band_gap_eV": 1.84, "gap_is_direct": true, "least_direct_gap_eV": 1.84, "density_g_per_cm3": 5.07, "volume_Å3_per_atom": 14.19, "magnetic_order": "none", "dimensions_of_bonding": 3, "is_polar": false, "nearest_neighbours_Å": {"In–O": 2.03, "Ca–O": 2.3}, "neighbours": {"Ca": "6 O at 2.30 to 2.63 Å", "In1": "6 O (2 at 2.14, 2 at 2.16 and 2 at 2.22 Å) [InO₆ octahedron, angles 86 to 94°]", "In2": "4 O (2 at 2.03, 1 at 2.11 and 1 at 2.13 Å) [InO₄ tetrahedron, angles 102 to 117°]", "O1": "2 In at 2.11 and 2.13 Å (126° apart) and 2 Ca at 2.38 Å", "O2": "2 In at 2.03 and 2.22 Å and 2 Ca at 2.30 and 2.36 Å", "O3": "2 In at 2.14 and 2.16 Å and 3 Ca (1 at 2.30, 1 at 2.49 and 1 at 2.63 Å)"}, "shortest_distances_of_other_pairs_Å": {"Ca–In": 3.06, "Ca–Ca": 3.41, "In–In": 3.77}, "lowest_mixture_of_other_formulas": [{"formula": "CaIn2O4", "space_group": "Pnma", "share_of_atoms": 0.778, "formation_energy_eV_per_atom": -2.264, "structure_is_by_analogy": true}, {"formula": "CaO", "space_group": "Fm-3m", "share_of_atoms": 0.222, "formation_energy_eV_per_atom": -3.219, "structure_is_from": "the Materials Project"}], "energy_above_that_mixture_meV_per_atom": 70}, "notes_on_the_results": {"notes": ["Through its 6 O, Ca shares a face with 1 In, edges with 1 Ca and 2 In, and corners with 7 Ca (Ca–O–Ca 117 to 150°) and 5 In. Through its 6 O, In1 shares faces with 2 Ca, edges with 4 Ca, and corners with 2 Ca and 6 In (In–O–In 126 to 146°). Through its 4 O, In2 shares corners with 8 Ca and 4 In (In–O–In 126°).", "Learned potentials relaxed some other structures of this formula and put them higher, and DFT didn't calculate them, so one may still be lower. The nearest is in space group Ima2, and is estimated to lie about 30 meV per atom higher.", "No moments survive from a start with parallel spins.", "The band gap is direct, at Γ."]}, "run_times": {"relaxation_and_ground_state": ["The learned potential PET-MAD, first guess at the structure, which DFT may not use (36 atoms): 18 s on 4 vCPUs (AMD EPYC).", "r²SCAN single point, 2 runs (36 atoms): 29 s (18 k-points, spin-polarised) and 36 s (80 k-points) on 4 vCPUs.", "r²SCAN relaxation (36 atoms, 18 k-points, 5 steps): 34 s on 4 vCPUs (Intel Xeon 6975P-C).", "r²SCAN single point with band energies, 2 runs (36 atoms, 18 k-points): 15 s (bands at 4 k-points) and 36 s (bands at 48 k-points) on 4 vCPUs (AMD EPYC).", "Together these used 11 vCPU-minutes."]}}